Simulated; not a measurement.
{"formula": "Ni3Pt7", "space_group": "P-1", "property": "band gap", "method": {"name": "HSE06, without phonons or spin–orbit coupling", "program": "dft", "known_error": "In our tests HSE06 closed several narrow gaps, of up to 0.3 eV, and an optical one of 0.75 eV. A zero can also be false where the real crystal has a lower symmetry."}, "notes": ["The remaining notes are on the crystal's structure and ground state.", "r²SCAN can give a metal moments that are too large, or that the real one lacks, and can choose the wrong order."], "structure": {"cell": {"a": 4.701, "b": 7.21, "c": 9.005, "alpha": 106.45, "beta": 101.19, "gamma": 95.75}, "sites": [["Ni", "2i", 0.0248, 0.1025, 0.2737], ["Ni", "2i", 0.0775, 0.2995, 0.8241], ["Ni", "2i", 0.1775, 0.7042, 0.925], ["Pt", "2i", 0.1155, 0.4953, 0.3634], ["Pt", "2i", 0.2189, 0.8997, 0.4685], ["Pt", "2i", 0.2609, 0.0999, 0.0146], ["Pt", "2i", 0.3231, 0.2993, 0.5751], ["Pt", "2i", 0.3511, 0.497, 0.1112], ["Pt", "2i", 0.4273, 0.7061, 0.6827], ["Pt", "2i", 0.463, 0.8944, 0.2163]], "relaxed_in": "r²SCAN", "starting_structure": "a calculated one from the Alexandria database"}, "values": {"band_gap_eV": 0.0}, "ground_state": {"method": "r²SCAN", "program": "dft", "energy_above_hull_meV_per_atom": 39, "band_gap_eV": 0.0, "band_gap_with_spin_orbit_eV": 0.0, "magnetic_order": "ferromagnetic"}, "notes_on_the_results": {"notes": ["Neither spin has a gap at the Fermi level in HSE06.", "The remaining notes are on the crystal's structure and ground state.", "Another structure of this formula, one from Alexandria in space group C2/m, lies 17 meV per atom below the crystal."]}, "run_times": {"this_property": ["HSE06 single point with band energies (20 atoms, 72 k-points, bands at 13 k-points, spin-polarised): 3.0 min on 32 vCPUs (AMD EPYC).", "HSE06 single point (20 atoms, 72 k-points, spin-polarised): 3.3 min on 32 vCPUs (AMD EPYC).", "Together these used 3.4 vCPU-hours."]}}